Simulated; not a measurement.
{"guest": "N", "face": "IrSi(011)", "about": "N on the face and between the atoms under it. That bears on whether it gathers at the face of a growing film of IrSi, or is buried in it. The face was cut from the crystal with a = 5.56, b = 3.29, c = 6.27 Å, with Si outermost.", "coverage": "1 N atom in the cell, or 1.3 on each nm²", "method": "Plane-wave PAW DFT in VASP 6.6.1, with its usual datasets at 450 eV. rev-vdW-DF2 made the structures, from the proposals of the learned potential PET-MAD. RPBE, BEEF-vdW and r²SCAN+rVV10 are single points on those, with all lengths scaled to each one's own lattice. The face is an ideal one, in a small cell with no other defect, and energies are electronic unless they say otherwise. The slab is Ir32Si32, 10.3 Å thick with its lowest 20 atoms held, in a cell of 0.79 nm² by 24.1 Å. Its k-mesh is 3×3 for structures and 4×4 shifted for energies, which are extrapolated from a Gaussian smearing of 0.2 eV, and have a dipole correction. The slab's runs have no spin, and each state was tested for a magnet from one start in rev-vdW-DF2. Against rev-vdW-DF2's, lengths are +0.6% in RPBE, +0.3% in BEEF-vdW, -0.5% in r²SCAN+rVV10. A depth is measured from the surface that a ball of radius 4 Å traces as it rolls over the film's nuclei. An atom is on the face where that is negative, shallow down to 2.15 Å, and deep from there to 4.3 Å.", "search": "PET-MAD relaxed 224 starts of the atom, on the face and under it, and found 50 minima that leave the other atoms on their sites. DFT relaxed the lowest few of each zone, and also started in up to three shallow holes where PET-MAD has no minimum. A zone's state is the lowest that ended there. Any structure in which whole planes of the film had slid was set aside, even if lower, since these values are for the unfaulted film. PET-MAD then tried 96 bands between near minima, and 48 pushes of the atom. A top is the highest saddle that DFT converged on the lowest route that was found between two states, and was followed down on both sides. A route may begin at any site on the face whose depth is less than −0.8 Å, since moves along the face are taken to be easier. A lower state or route may exist, and a hop this near the face needn't have the bulk's barrier. Last, as a test, each buried state with a film atom over 0.6 Å off its clean site was shaken at random, by about 0.08 Å an atom, and relaxed again. One such shake can miss an unstable state.", "known_errors": ["Our check against measurements, mostly quoted ones, had only lone atoms in pure metals, with no halogen and only two on a lattice site. It added the interstitials' zero-point energies. For the deepest H's energy against the enthalpy of solution in the bulk, in 14 cases (H), rev-vdW-DF2 was off by a mean 0.11 eV (24% of their mean size), and by 21% in the changes between them, which met our mark. The first figure is 42% in RPBE, 52% in BEEF-vdW and 23% in r²SCAN+rVV10. For the face's state against the deepest, beside the enthalpy of segregation, in 15 cases (C, S, Si and H), rev-vdW-DF2 was off by a mean 0.29 eV (23% of their mean size), and by 56% in the changes between them, which missed our mark. The first figure is 25% in RPBE, 25% in BEEF-vdW and 30% in r²SCAN+rVV10. Those on a lattice site were off by 0.70 eV (50%) and 0.75 eV (79%), against measurements that we had marked beforehand as weak.", "For the barriers against measured ones, most of which are of diffusion in the bulk and were set beside the inner hop's, in 15 cases (C, H, N and O), rev-vdW-DF2 was off by a mean 0.24 eV (18% of their mean size), and by 34% in the changes between them, which missed our mark. The first figure is 17% in RPBE, 19% in BEEF-vdW and 19% in r²SCAN+rVV10.", "In random samples, the differences between a case's states and tops moved by a mean 0.01 eV (1% of their mean size) and at most 0.10 eV, in 174 cases, with two more k-points each way in rev-vdW-DF2. Lone atoms' formation energies then moved by a mean 0.01 eV (1% of their mean size) and at most 0.14 eV, in 171 cases. The Bader charges' grid wasn't tested.", "Our DFT code, a second code with its own datasets, differed on the energies between states and tops by a mean 0.02 eV (1% of their mean size) and at most 0.14 eV, in 122 cases, and in r²SCAN+rVV10 by a mean 0.02 eV (1% of their mean size) and at most 0.15 eV, in 122 cases. It didn't repeat the formation energies.", "On lattice sites, a larger slab moved those differences in rev-vdW-DF2 by a mean 0.11 eV (13% of their mean size) and at most 0.53 eV, in 18 cases, and the formation energies by a mean 0.09 eV (5% of their mean size) and at most 0.59 eV, in 20 cases.", "Between the atoms, a larger slab moved those differences in rev-vdW-DF2 by a mean 0.08 eV (4% of their mean size) and at most 0.37 eV, in 9 cases, and the formation energies by a mean 0.05 eV (4% of their mean size) and at most 0.20 eV, in 9 cases.", "With three times the starts, on the same potential, 1 of 119 states and 1 of 15 tops were new or over 0.05 eV lower."], "states": {"on the face": {"formation_energy_eV": {"from": "NH3 less 3/2 H2, in the gas", "rev-vdW-DF2": 1.46, "RPBE": 1.88, "BEEF-vdW": 1.64, "r²SCAN+rVV10": 1.65, "range": "0.42 eV, 25% of their mean size", "signs": "agree"}, "in_rev-vdW-DF2": {"depth_Å": -1.33, "height_over_the_clean_face's_outermost_atoms_Å": 0.6, "nearest_neighbours_Å": {"Si": [1.76], "Ir": [2.02, 2.05]}, "bader_charge_e": -1.24, "largest_move_of_a_film_atom_Å": 0.55, "strain_energy_of_the_film_without_its_guests_on_the_structures_mesh_eV": 0.66, "wavenumbers_cm-1": "450 461 597", "it_and_its_neighbours_Å": "N 0.00 0.00 0.60; Si -0.99 -1.44 0.38; Ir -0.86 1.11 -0.85; Ir 1.56 -0.64 -0.56"}}, "shallow": {"formation_energy_eV": {"from": "NH3 less 3/2 H2, in the gas", "rev-vdW-DF2": 2.66, "RPBE": 3.16, "BEEF-vdW": 2.95, "r²SCAN+rVV10": 2.89, "range": "0.50 eV, 17% of their mean size", "signs": "agree"}, "energy_over_that_on_the_face_eV": {"rev-vdW-DF2": 1.2, "RPBE": 1.29, "BEEF-vdW": 1.32, "r²SCAN+rVV10": 1.24, "range": "0.12 eV, 10% of their mean size", "signs": "agree"}, "in_rev-vdW-DF2": {"depth_Å": 1.96, "height_over_the_clean_face's_outermost_atoms_Å": -2.48, "nearest_neighbours_Å": {"Si": [1.73], "Ir": [2.02, 2.04, 2.06]}, "bader_charge_e": -1.25, "largest_move_of_a_film_atom_Å": 0.57, "strain_energy_of_the_film_without_its_guests_on_the_structures_mesh_eV": 1.42, "wavenumbers_cm-1": "502 602 758", "it_and_its_neighbours_Å": "N 0.00 0.00 -2.48; Si -1.05 -1.37 -2.48; Ir 0.63 0.24 -0.58; Ir 1.72 -0.60 -3.40; Ir -0.80 1.34 -3.84"}}, "deep": {"formation_energy_eV": {"from": "NH3 less 3/2 H2, in the gas", "rev-vdW-DF2": 2.44, "RPBE": 2.94, "BEEF-vdW": 2.76, "r²SCAN+rVV10": 2.68, "range": "0.50 eV, 18% of their mean size", "signs": "agree"}, "energy_over_that_on_the_face_eV": {"rev-vdW-DF2": 0.98, "RPBE": 1.06, "BEEF-vdW": 1.12, "r²SCAN+rVV10": 1.02, "range": "0.14 eV, 13% of their mean size", "signs": "agree"}, "in_rev-vdW-DF2": {"depth_Å": 3.65, "height_over_the_clean_face's_outermost_atoms_Å": -4.49, "nearest_neighbours_Å": {"Si": [1.72], "Ir": [2.04, 2.06, 2.07]}, "bader_charge_e": -1.27, "largest_move_of_a_film_atom_Å": 0.71, "strain_energy_of_the_film_without_its_guests_on_the_structures_mesh_eV": 1.35, "wavenumbers_cm-1": "482 586 756", "it_and_its_neighbours_Å": "N 0.00 0.00 -4.49; Si -1.03 -1.38 -4.49; Ir -0.95 1.52 -3.52; Ir 1.55 -0.43 -3.20; Ir 0.06 0.69 -6.44"}}}, "barriers": {"rates": "By transition-state theory for one atom, at kT/h over the highest in free energy of the top and the two states, with no tunnelling or count of equivalent paths. Only that atom vibrates, harmonically and as in rev-vdW-DF2, with modes under 50 cm⁻¹ raised to that. At a top it has the two modes across its own motion.", "°C": [200, 300, 400], "from the face to the shallow state": {"route": "PET-MAD's route has 8 saddles, of which DFT tried the highest 4.", "inward": {"barrier_eV": {"rev-vdW-DF2": 1.88, "RPBE": 2.02, "BEEF-vdW": 2.02, "r²SCAN+rVV10": 2.09, "range": "0.21 eV, 10% of their mean size"}, "rev-vdW-DF2_zero_point_change_to_the_top_eV": -0.02, "rev-vdW-DF2_prefactor_at_300_°C_per_s": "7.6e+12", "log10_rate_constant_per_s": {"rev-vdW-DF2": [-6.9, -3.4, -0.9], "RPBE": [-8.5, -4.7, -2.1], "BEEF-vdW": [-8.4, -4.6, -2.0], "r²SCAN+rVV10": [-9.1, -5.3, -2.5], "range": [2.2, 1.9, 1.6]}}, "outward": {"barrier_eV": {"rev-vdW-DF2": 0.68, "RPBE": 0.74, "BEEF-vdW": 0.7, "r²SCAN+rVV10": 0.85, "range": "0.17 eV, 23% of their mean size"}, "rev-vdW-DF2_zero_point_change_to_the_top_eV": -0.05, "rev-vdW-DF2_prefactor_at_300_°C_per_s": "1.0e+13", "log10_rate_constant_per_s": {"rev-vdW-DF2": [6.2, 7.4, 8.3], "RPBE": [5.6, 6.9, 7.9], "BEEF-vdW": [6.0, 7.3, 8.2], "r²SCAN+rVV10": [4.4, 6.0, 7.1], "range": [1.8, 1.4, 1.2]}}, "top_in_rev-vdW-DF2": {"depth_Å": 1.47, "height_over_the_clean_face's_outermost_atoms_Å": -2.05, "nearest_neighbours_Å": {"Si": [1.8, 1.82], "Ir": [2.1, 2.13]}, "bader_charge_e": -1.72, "largest_move_of_a_film_atom_Å": 0.69, "strain_energy_of_the_film_without_its_guests_on_the_structures_mesh_eV": 1.27, "wavenumbers_cm-1": "522 596", "it_and_its_neighbours_Å": "N 0.00 0.00 -2.05; Si 0.17 1.70 -1.50; Si -0.48 -1.71 -2.47; Ir 1.26 -0.69 -0.52; Ir -0.54 0.73 -3.98"}, "minima_on_its_two_sides_in_rev-vdW-DF2": {"outer": {"is": "shallow", "depth_Å": 0.98, "eV_against_the_top_on_the_structures_mesh": -0.38}, "inner": {"is": "shallow", "depth_Å": 1.96, "eV_against_the_top_on_the_structures_mesh": -0.67}}}, "from the shallow state to the deep state": {"route": "PET-MAD's route has 11 saddles, of which DFT tried the highest 4. DFT tried the tops of 3 routes.", "inward": {"barrier_eV": {"rev-vdW-DF2": 1.1, "RPBE": 1.04, "BEEF-vdW": 1.04, "r²SCAN+rVV10": 1.27, "range": "0.23 eV, 21% of their mean size"}, "rev-vdW-DF2_zero_point_change_to_the_top_eV": -0.03, "rev-vdW-DF2_prefactor_at_300_°C_per_s": "9.0e+12", "log10_rate_constant_per_s": {"rev-vdW-DF2": [1.5, 3.5, 5.0], "RPBE": [2.1, 4.1, 5.4], "BEEF-vdW": [2.2, 4.1, 5.4], "r²SCAN+rVV10": [-0.3, 2.1, 3.7], "range": [2.5, 2.0, 1.7]}}, "outward": {"barrier_eV": {"rev-vdW-DF2": 1.32, "RPBE": 1.27, "BEEF-vdW": 1.23, "r²SCAN+rVV10": 1.49, "range": "0.26 eV, 20% of their mean size"}, "rev-vdW-DF2_zero_point_change_to_the_top_eV": -0.03, "rev-vdW-DF2_prefactor_at_300_°C_per_s": "8.7e+12", "log10_rate_constant_per_s": {"rev-vdW-DF2": [-0.9, 1.6, 3.3], "RPBE": [-0.3, 2.0, 3.7], "BEEF-vdW": [0.1, 2.3, 3.9], "r²SCAN+rVV10": [-2.6, 0.1, 2.1], "range": [2.7, 2.2, 1.8]}}, "top_in_rev-vdW-DF2": {"depth_Å": 3.19, "height_over_the_clean_face's_outermost_atoms_Å": -4.01, "nearest_neighbours_Å": {"Si": [1.68, 1.81], "Ir": [1.93]}, "bader_charge_e": -1.65, "largest_move_of_a_film_atom_Å": 0.87, "strain_energy_of_the_film_without_its_guests_on_the_structures_mesh_eV": 2.13, "wavenumbers_cm-1": "489 873", "it_and_its_neighbours_Å": "N 0.00 0.00 -4.01; Si -0.24 1.52 -4.69; Si -1.14 -0.49 -2.69; Ir 1.40 -1.11 -3.28"}, "minima_on_its_two_sides_in_rev-vdW-DF2": {"outer": {"is": "deep", "depth_Å": 2.46, "eV_against_the_top_on_the_structures_mesh": -0.54}, "inner": {"is": "deep", "depth_Å": 3.55, "eV_against_the_top_on_the_structures_mesh": -0.63}}}}, "doubts": ["Some of these results are doubtful; see the notes after them."], "notes_on_the_results": {"doubts": ["The deep state has a whole plane of the film shifted sideways by 0.3 Å, so its energy may depend on the slab's size.", "The top before the shallow state has a whole plane of the film shifted sideways by 0.4 Å, so its energy may depend on the slab's size.", "The top before the deep state has a whole plane of the film shifted sideways by 0.4 Å, so its energy may depend on the slab's size."]}, "run_times": ["rev-vdW-DF2 single points on a crystal at several volumes in VASP (8 atoms): 931 s on 16 vCPUs (AMD EPYC).", "RPBE single points on a crystal at several volumes in VASP (8 atoms): 225 s on 16 vCPUs (AMD EPYC).", "BEEF-vdW single points on a crystal at several volumes in VASP (8 atoms): 875 s on 16 vCPUs (AMD EPYC).", "r²SCAN+rVV10 single points on a crystal at several volumes in VASP (8 atoms): 589 s on 16 vCPUs (AMD EPYC).", "a search with the learned potential PET-MAD, 6 runs (64 to 65 atoms): 16 to 5,416 s each on 16 vCPUs (AMD EPYC, Intel Xeon).", "rev-vdW-DF2 relaxation of a slab in VASP, with the learned potential PET-MAD choosing the steps, 18 runs (64 to 65 atoms): 386 to 2,073 s each on 16 vCPUs (AMD EPYC, Intel Xeon).", "rev-vdW-DF2 single point on a slab in VASP, with Bader's charges by critic2, 6 runs (64 to 65 atoms): 397 to 711 s each on 16 vCPUs (AMD EPYC).", "RPBE, BEEF-vdW and r²SCAN+rVV10 single points on a slab in VASP, 6 runs (64 to 65 atoms): 1,510 to 2,509 s each on 16 vCPUs (AMD EPYC, Intel Xeon).", "rev-vdW-DF2 test for spin in VASP (64 atoms): 1,241 s on 16 vCPUs (AMD EPYC).", "rev-vdW-DF2 test for spin, force constants of a guest, and single point without it in VASP, 5 runs (65 atoms): 2,018 to 2,246 s each on 16 vCPUs (AMD EPYC).", "rev-vdW-DF2 search for a saddle in VASP, with the learned potential PET-MAD choosing the steps, 10 runs (65 atoms): 983 to 1,946 s each on 16 vCPUs (AMD EPYC, Intel Xeon).", "rev-vdW-DF2 relaxations from a saddle's two sides in VASP, with the learned potential PET-MAD choosing the steps, 2 runs (65 atoms): 3,138 to 3,766 s each on 16 vCPUs (AMD EPYC, Intel Xeon).", "rev-vdW-DF2 band between two minima in VASP, with the learned potential PET-MAD choosing the steps (65 atoms): 8,181 s on 32 vCPUs (AMD EPYC).", "rev-vdW-DF2 relaxation of a molecule, and its single points in four functionals, in VASP, 2 runs (2 to 4 atoms): 132 to 197 s each on 16 vCPUs (AMD EPYC, Intel Xeon)."]}